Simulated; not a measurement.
{"formula": "C16H26Cl2N2O16", "space_group": "P-1", "property": "electric field gradients and quadrupole couplings", "method": {"name": "r²SCAN+rVV10", "program": "dft", "known_error": "In our tests on 74 crystals, 83 quadrupole couplings of various elements lay typically 10% from the measured ones, and within 25% four times in five, though small ones can be far off."}, "notes": ["The gradients are for atoms at rest. Vzz is the tensor's principal value of largest size. A coupling is the size of eQVzz/h, for the isotope's tabulated quadrupole moment Q (Stone, IAEA, INDC(NDS)-0833, 2021). A site's number counts its element's sites in the structure's order.", "Our tests had no ²H, and no ¹⁴N in a molecule. Where water or a CH₃, NH₃ or NH₄ group turns, a measured coupling is an average, and can be far smaller.", "The remaining notes are on the crystal's structure and ground state.", "In a crystal of molecules, the gap in r²SCAN+rVV10 was typically 35 to 45% narrower than by G₀W₀ in our tests."], "caution": "Some of these results are doubtful; see the notes after them.", "structure": {"cell": {"a": 7.844, "b": 8.118, "c": 10.314, "alpha": 97.02, "beta": 116.37, "gamma": 104.99}, "sites": [["C", "2i", -0.0055, 0.4216, 0.1966], ["C", "2i", 0.0424, 0.5038, 0.5828], ["C", "2i", 0.231, 0.0729, 0.3848], ["C", "2i", 0.2417, 0.9204, 0.4442], ["C", "2i", 0.2516, 0.0657, 0.2542], ["C", "2i", 0.2718, 0.784, 0.377], ["C", "2i", 0.2966, 0.6267, 0.4318], ["C", "2i", 0.2839, 0.9257, 0.1959], ["H", "2i", 0.0694, 0.4783, 0.8427], ["H", "2i", 0.0697, 0.3825, 0.605], ["H", "2i", 0.1263, 0.706, 0.8449], ["H", "2i", 0.1049, 0.4146, 0.1614], ["H", "2i", 0.1435, 0.3627, 0.397], ["H", "2i", 0.184, 0.6156, 0.6532], ["H", "2i", 0.2118, 1.0259, 0.6052], ["H", "2i", 0.2448, 0.1726, 0.2011], ["H", "2i", 0.3066, 0.9121, 0.0997], ["H", "2i", 0.3638, 0.6581, 0.5535], ["H", "2i", 0.3937, 0.5795, 0.3988], ["H", "2i", 0.4141, 0.4022, 0.7273], ["H", "2i", 0.4217, 0.427, 0.1544], ["O", "2i", 0.2085, 0.2676, 0.9627], ["O", "2i", 0.262, 1.0046, 0.8911], ["O", "2i", 0.2236, 0.2021, 0.7387], ["O", "2i", 0.2246, 0.9151, 0.5667], ["O", "2i", 0.2092, 0.1984, 0.4526], ["O", "2i", 0.2944, 0.7883, 0.2539], ["O", "2i", 0.5222, 0.2852, 0.9761], ["O", "2i", 0.4991, 0.5192, 0.7378], ["N", "2i", 0.1006, 0.4709, 0.3644], ["Cl", "2i", 0.3064, 0.189, 0.8944]], "relaxed_in": "r²SCAN+rVV10", "starting_structure": "a measured one from the Crystallography Open Database"}, "values": {"sites": {"C1": {"Vzz_1e21_V_per_m2": 4.18, "asymmetry": 0.08}, "C2": {"Vzz_1e21_V_per_m2": 3.7, "asymmetry": 0.39}, "C3": {"Vzz_1e21_V_per_m2": 3.63, "asymmetry": 0.49}, "C4": {"Vzz_1e21_V_per_m2": -2.93, "asymmetry": 0.04}, "C5": {"Vzz_1e21_V_per_m2": 1.89, "asymmetry": 0.28}, "C6": {"Vzz_1e21_V_per_m2": 3.18, "asymmetry": 0.59}, "C7": {"Vzz_1e21_V_per_m2": 3.89, "asymmetry": 0.58}, "C8": {"Vzz_1e21_V_per_m2": -4.49, "asymmetry": 0.02}, "H1": {"Vzz_1e21_V_per_m2": 2.66, "asymmetry": 0.09, "isotope": "2H", "quadrupole_coupling_size_MHz": 0.184, "highest_NQR_line_MHz": 0.142}, "H2": {"Vzz_1e21_V_per_m2": 2.59, "asymmetry": 0.09, "isotope": "2H", "quadrupole_coupling_size_MHz": 0.179, "highest_NQR_line_MHz": 0.138}, "H3": {"Vzz_1e21_V_per_m2": 2.71, "asymmetry": 0.1, "isotope": "2H", "quadrupole_coupling_size_MHz": 0.187, "highest_NQR_line_MHz": 0.145}, "H4": {"Vzz_1e21_V_per_m2": 2.72, "asymmetry": 0.08, "isotope": "2H", "quadrupole_coupling_size_MHz": 0.188, "highest_NQR_line_MHz": 0.145}, "H5": {"Vzz_1e21_V_per_m2": 1.81, "asymmetry": 0.02, "isotope": "2H", "quadrupole_coupling_size_MHz": 0.125, "highest_NQR_line_MHz": 0.094}, "H6": {"Vzz_1e21_V_per_m2": 2.65, "asymmetry": 0.11, "isotope": "2H", "quadrupole_coupling_size_MHz": 0.183, "highest_NQR_line_MHz": 0.142}, "H7": {"Vzz_1e21_V_per_m2": 3.28, "asymmetry": 0.12, "isotope": "2H", "quadrupole_coupling_size_MHz": 0.227, "highest_NQR_line_MHz": 0.177}, "H8": {"Vzz_1e21_V_per_m2": 2.88, "asymmetry": 0.08, "isotope": "2H", "quadrupole_coupling_size_MHz": 0.199, "highest_NQR_line_MHz": 0.153}, "H9": {"Vzz_1e21_V_per_m2": 2.72, "asymmetry": 0.09, "isotope": "2H", "quadrupole_coupling_size_MHz": 0.188, "highest_NQR_line_MHz": 0.145}, "H10": {"Vzz_1e21_V_per_m2": 2.62, "asymmetry": 0.1, "isotope": "2H", "quadrupole_coupling_size_MHz": 0.181, "highest_NQR_line_MHz": 0.14}, "H11": {"Vzz_1e21_V_per_m2": 2.45, "asymmetry": 0.08, "isotope": "2H", "quadrupole_coupling_size_MHz": 0.169, "highest_NQR_line_MHz": 0.13}, "H12": {"Vzz_1e21_V_per_m2": 3.99, "asymmetry": 0.11, "isotope": "2H", "quadrupole_coupling_size_MHz": 0.276, "highest_NQR_line_MHz": 0.215}, "H13": {"Vzz_1e21_V_per_m2": 3.99, "asymmetry": 0.12, "isotope": "2H", "quadrupole_coupling_size_MHz": 0.276, "highest_NQR_line_MHz": 0.215}, "O1": {"Vzz_1e21_V_per_m2": 19.7, "asymmetry": 0.05, "isotope": "17O", "quadrupole_coupling_size_MHz": 12.2, "highest_NQR_line_MHz": 3.66}, "O2": {"Vzz_1e21_V_per_m2": 19.3, "asymmetry": 0.02, "isotope": "17O", "quadrupole_coupling_size_MHz": 12.0, "highest_NQR_line_MHz": 3.59}, "O3": {"Vzz_1e21_V_per_m2": 20.0, "asymmetry": 0.03, "isotope": "17O", "quadrupole_coupling_size_MHz": 12.4, "highest_NQR_line_MHz": 3.71}, "O4": {"Vzz_1e21_V_per_m2": 14.9, "asymmetry": 0.64, "isotope": "17O", "quadrupole_coupling_size_MHz": 9.25, "highest_NQR_line_MHz": 2.6}, "O5": {"Vzz_1e21_V_per_m2": -13.8, "asymmetry": 0.49, "isotope": "17O", "quadrupole_coupling_size_MHz": 8.57, "highest_NQR_line_MHz": 2.47}, "O6": {"Vzz_1e21_V_per_m2": 14.4, "asymmetry": 0.09, "isotope": "17O", "quadrupole_coupling_size_MHz": 8.9, "highest_NQR_line_MHz": 2.66}, "O7": {"Vzz_1e21_V_per_m2": 19.3, "asymmetry": 0.02, "isotope": "17O", "quadrupole_coupling_size_MHz": 12.0, "highest_NQR_line_MHz": 3.59}, "O8": {"Vzz_1e21_V_per_m2": -14.7, "asymmetry": 0.78, "isotope": "17O", "quadrupole_coupling_size_MHz": 9.12, "highest_NQR_line_MHz": 2.5}, "N": {"Vzz_1e21_V_per_m2": -3.59, "asymmetry": 0.19, "isotope": "14N", "quadrupole_coupling_size_MHz": 1.77, "highest_NQR_line_MHz": 1.41}, "Cl": {"Vzz_1e21_V_per_m2": 0.88, "asymmetry": 0.98, "isotope": "35Cl", "quadrupole_coupling_size_MHz": 1.73, "highest_NQR_line_MHz": 0.998}}}, "ground_state": {"method": "r²SCAN+rVV10", "program": "dft", "energy_above_hull_meV_per_atom": 465, "magnetic_order": "none"}, "notes_on_the_results": {"notes": ["By Löwdin's projections, Cl's p orbital along the axis of Vzz holds 1.02 electrons, and the two across it 1.00 each on average. These counts move charge from anions to cations, so they compare only between sites with like neighbours, and to about 0.03 electron. In our tests an imbalance of under 0.2 electron followed the gradient poorly.", "Where the asymmetry is near 1, Vzz's sign and axis say little.", "The remaining notes are on the crystal's structure and ground state.", "The crystal's relaxation moved far from the starting structure."]}, "run_times": {"this_property": ["r²SCAN+rVV10 single point with electric field gradients (62 atoms, 75 k-points): 34 s on 16 vCPUs (Intel Xeon).", "r²SCAN+rVV10 single point (62 atoms, 75 k-points): 43 s on 16 vCPUs (Intel Xeon).", "Together these used 21 vCPU-minutes."]}}